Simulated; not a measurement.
{"material": "GaN with Sc on 33.3% of the cation sites, with the dopants filling adjacent basal planes in turn, stress-free", "series": ["GaN with 16 Sc on cation sites, in a cell of 48 formula units, stress-free: the dopants' arrangement changes", "GaN with n Sc on cation sites, in a cell of 48 formula units, with the dopants filling adjacent basal planes in turn, stress-free: the number n changes"], "method": "Plane-wave PAW DFT in our DFT code, with static nuclei, in a neutral periodic cell of 48 formula units, Ga32Sc16N48. Structures were searched with the learned potential PET-MAD, which also proposed the steps, and relaxed on r²SCAN+rVV10's forces at the k-point (¼, ¼, ¼). Values in r²SCAN, PBEsol and LDA are each relaxed again in that functional, on its own lattice, and HSE06's are single points on the r²SCAN+rVV10 structures. Energies, gaps and charges are taken on four k-points that include Γ, after a search for lower electronic states, which also tries spin in the main method, and in the others if the gap is narrow. A gap is between the last filled and the first empty level there, a defect's included. The smooth cutoff is centred at 570 eV, or 510 eV in HSE06. The cell's size and c/a are free, and it keeps its hexagonal or cubic shape. Coordinations are Hoppe's effective ones, with their weighted bond lengths. The layered structure is the wurtzite's own cell, relaxed with each column's mean buckling held at zero, so it needn't be a minimum. Rock salt and zinc blende have a quasi-random arrangement of their own. Two cells' levels are lined up by the mean electrostatic potential at their N atoms. There is no vibrational, surface or interface energy.", "known_errors": ["The checks against measurements give mean differences, for r²SCAN+rVV10 unless another method is named. Our marks were set beforehand. A value's is in brackets, and changes between compositions or stresses have to be within 50% of their size, with 80% going the right way.", "The lattice constant a, against AlScN and GaScN films: 0.8% off on 13 values (mark 1%); the changes are 31% off; 9 of 9 go the right way. This met our marks.", "The ratio c/a, against AlScN, AlBN, GaScN and ZnMgO films: 0.9% off on 20 values (mark 1.5%); the changes are 33% off; 12 of 12 go the right way. This met our marks.", "The HSE06 gap, against AlScN, AlBN, AlYN and ZnMgO films: 12% off on 13 values (mark 10%); the changes are 39% off; 7 of 8 go the right way. This missed our marks.", "The dopant's share past which rock salt is lower than wurtzite, against where it first appears in films: 33% off on 4 values (mark 25%). This missed our marks. It's 49% against 35 to 40% in AlScN, 37% against 58% in ZnMgO, and 19% against 30% in AlCrN.", "Other dopants weren't checked, nor the effects of vacancies or strain.", "VASP's r²SCAN+rVV10 differs by 1% on 7 energies (of 339 meV per formula unit on average).", "In undoped crystals, on 33 energies (of 350 meV per formula unit on average), the differences from the RPA are 3% for r²SCAN+rVV10, 5% for r²SCAN, 9% for PBEsol, 6% for LDA and 4% for HSE06.", "A doped cell's stress-free phases are searched twice, the second time harder. So a lower form may remain.", "Another quasi-random arrangement of the dopants changed 36 energies between phases by 5% on average, and 27 meV per formula unit at most."], "energy_over_the_wurtzite_phase_meV_per_formula_unit": {"layered hexagonal (held flat)": {"r²SCAN+rVV10": 225.5, "r²SCAN": 238.9, "PBEsol": 209.1, "LDA": 209.9, "HSE06": 236.1, "methods_agree_on_the_sign": "yes"}, "rock salt": {"r²SCAN+rVV10": 324.7, "r²SCAN": 382.1, "PBEsol": 311.5, "LDA": 301.1, "HSE06": 388.7, "methods_agree_on_the_sign": "yes"}, "zinc blende": {"r²SCAN+rVV10": 29.8, "r²SCAN": 30.2, "PBEsol": 33.7, "LDA": 33.5, "HSE06": 35.8, "methods_agree_on_the_sign": "yes"}}, "lowest_of_these": {"r²SCAN+rVV10": "wurtzite", "r²SCAN": "wurtzite", "PBEsol": "wurtzite", "LDA": "wurtzite", "HSE06": "wurtzite"}, "changes": {"from": "GaN with Sc on 33.3% of the cation sites, stress-free", "the wurtzite phase's own energy, in meV per formula unit": {"r²SCAN+rVV10": 28.1, "r²SCAN": 27.1, "PBEsol": 19.0, "LDA": 19.9, "HSE06": 26.6, "methods_agree_on_the_sign": "yes"}, "the layered hexagonal (held flat) phase's energy over the wurtzite phase's, in meV per formula unit": {"r²SCAN+rVV10": 25.8, "r²SCAN": 27.5, "PBEsol": 27.6, "LDA": 29.1, "HSE06": 27.1, "methods_agree_on_the_sign": "yes"}, "the rock salt phase's energy over the wurtzite phase's, in meV per formula unit": {"r²SCAN+rVV10": -28.1, "r²SCAN": -27.1, "PBEsol": -19.0, "LDA": -19.9, "HSE06": -26.7, "methods_agree_on_the_sign": "yes"}, "the zinc blende phase's energy over the wurtzite phase's, in meV per formula unit": {"r²SCAN+rVV10": -28.1, "r²SCAN": -27.1, "PBEsol": -19.1, "LDA": -19.9, "HSE06": -26.6, "methods_agree_on_the_sign": "yes"}, "the wurtzite phase's gap, in eV": {"r²SCAN+rVV10": -0.12, "r²SCAN": -0.14, "PBEsol": -0.13, "LDA": -0.11, "HSE06": -0.13, "methods_agree_on_the_sign": "yes"}, "the wurtzite phase's last filled and first empty levels, in eV": {"HSE06": [0.01, -0.12]}}, "phases": {"wurtzite": {"search": "PET-MAD relaxed 51 starts, of which 51 kept this phase, and r²SCAN+rVV10 refined 2.", "r²SCAN+rVV10": {"a_A": 3.279, "c_A": 5.28, "c_over_a": 1.61, "mean_u": 0.3803, "least_and_most_buckling_of_a_column_A": [0.59, 0.69], "volume_per_cation_site_A3": 24.58, "by_element": {"Sc": {"coordination": 4.0, "bond_A": 2.052, "bader_charge_e": 1.86}, "Ga": {"coordination": 4.0, "bond_A": 1.971, "bader_charge_e": 1.65}, "N": {"coordination": 3.9, "bond_A": 1.995, "bader_charge_e": -1.72}}}, "r²SCAN": {"a_A": 3.286, "c_A": 5.292}, "PBEsol": {"a_A": 3.279, "c_A": 5.279}, "LDA": {"a_A": 3.248, "c_A": 5.235}, "gap_eV": {"r²SCAN+rVV10": 2.81, "r²SCAN": 2.8, "PBEsol": 2.36, "LDA": 2.57, "HSE06": 3.61}}, "layered hexagonal (held flat)": {"r²SCAN+rVV10": {"a_A": 3.485, "c_A": 4.447, "c_over_a": 1.276, "mean_u": 0.5, "least_and_most_buckling_of_a_column_A": [0.0, 0.0], "volume_per_cation_site_A3": 23.39, "by_element": {"Sc": {"coordination": 4.5, "bond_A": 2.084, "bader_charge_e": 1.89}, "Ga": {"coordination": 4.6, "bond_A": 2.048, "bader_charge_e": 1.68}, "N": {"coordination": 4.5, "bond_A": 2.06, "bader_charge_e": -1.75}}}, "r²SCAN": {"a_A": 3.491, "c_A": 4.461}, "PBEsol": {"a_A": 3.485, "c_A": 4.448}, "LDA": {"a_A": 3.455, "c_A": 4.403}, "gap_eV": {"r²SCAN+rVV10": 2.02, "r²SCAN": 2.0, "PBEsol": 1.58, "LDA": 1.79, "HSE06": 2.78}, "last_filled_and_first_empty_levels'_shifts_from_the_wurtzite_phase_eV": {"HSE06": [0.63, -0.2]}}, "rock salt": {"search": "PET-MAD relaxed 51 starts, of which 51 kept this phase, and r²SCAN+rVV10 refined 2.", "r²SCAN+rVV10": {"a_A": 4.315, "volume_per_cation_site_A3": 20.09, "by_element": {"Ga": {"coordination": 5.9, "bond_A": 2.133, "bader_charge_e": 1.7}, "Sc": {"coordination": 5.9, "bond_A": 2.194, "bader_charge_e": 1.92}, "N": {"coordination": 5.9, "bond_A": 2.152, "bader_charge_e": -1.78}}}, "r²SCAN": {"a_A": 4.324}, "PBEsol": {"a_A": 4.315}, "LDA": {"a_A": 4.277}, "gap_eV": {"r²SCAN+rVV10": 2.26, "r²SCAN": 2.27, "PBEsol": 1.82, "LDA": 1.78, "HSE06": 3.05}, "last_filled_and_first_empty_levels'_shifts_from_the_wurtzite_phase_eV": {"HSE06": [0.6, 0.05]}}, "zinc blende": {"search": "PET-MAD relaxed 51 starts, of which 51 kept this phase, and r²SCAN+rVV10 refined 2.", "r²SCAN+rVV10": {"a_A": 4.614, "volume_per_cation_site_A3": 24.56, "by_element": {"Ga": {"coordination": 4.0, "bond_A": 1.962, "bader_charge_e": 1.62}, "Sc": {"coordination": 4.0, "bond_A": 2.074, "bader_charge_e": 1.88}, "N": {"coordination": 3.9, "bond_A": 1.992, "bader_charge_e": -1.71}}}, "r²SCAN": {"a_A": 4.624}, "PBEsol": {"a_A": 4.614}, "LDA": {"a_A": 4.572}, "gap_eV": {"r²SCAN+rVV10": 2.97, "r²SCAN": 2.97, "PBEsol": 2.52, "LDA": 2.71, "HSE06": 3.79}, "last_filled_and_first_empty_levels'_shifts_from_the_wurtzite_phase_eV": {"HSE06": [-0.18, 0.0]}}}, "r²SCAN+rVV10_structure_of_the_wurtzite_phase": {"cell_A": [[9.838, 0.0, 0.0], [0.0, 11.359, 0.0], [0.0, 0.0, 10.56]], "fractional_positions": {"Sc": "0.0000 0.9996 0.9997; 0.1665 0.2469 0.9940; 0.1676 0.4140 0.2556; 0.9999 0.5025 0.9916; 0.1651 0.7522 0.9954; 0.3334 0.0003 0.9992; 0.5000 0.2488 0.9994; 0.3350 0.4987 0.9916; 0.5000 0.7529 0.9907; 0.3335 0.6692 0.2557; 0.6667 0.0003 0.9992; 0.8335 0.2469 0.9940; 0.8320 0.4140 0.2557; 0.6649 0.4987 0.9915; 0.8349 0.7522 0.9954; 0.6667 0.6692 0.2556", "Ga": "0.0000 0.1618 0.2581; 0.0001 0.9998 0.5011; 0.1666 0.2489 0.5039; 0.9999 0.1651 0.7439; 0.1665 0.4158 0.7445; 0.0000 0.6725 0.2564; 0.1655 0.9188 0.2588; 0.0000 0.5010 0.5054; 0.1662 0.7510 0.5033; 0.9999 0.6683 0.7438; 0.1666 0.9179 0.7441; 0.3329 0.1636 0.2586; 0.4999 0.4119 0.2564; 0.3332 0.0001 0.5011; 0.5001 0.2493 0.5002; 0.3342 0.1661 0.7440; 0.4999 0.4145 0.7438; 0.5001 0.9206 0.2584; 0.3341 0.4997 0.5057; 0.5001 0.7513 0.5068; 0.3325 0.6672 0.7445; 0.4999 0.9190 0.7441; 0.6671 0.1637 0.2586; 0.6669 0.0001 0.5011; 0.8335 0.2489 0.5039; 0.6657 0.1661 0.7440; 0.8334 0.4157 0.7445; 0.8346 0.9189 0.2588; 0.6660 0.4997 0.5057; 0.8339 0.7510 0.5033; 0.6675 0.6673 0.7445; 0.8332 0.9179 0.7441", "N": "0.0000 0.9992 0.2021; 0.1657 0.2391 0.1950; 0.0000 0.1667 0.4454; 0.1667 0.4167 0.4533; 0.0000 0.9996 0.6865; 0.1667 0.2489 0.6895; 0.0000 0.1638 0.9264; 0.1662 0.4148 0.9292; 0.9998 0.5093 0.1917; 0.1603 0.7567 0.1962; 0.0000 0.6672 0.4447; 0.1667 0.9168 0.4452; 0.0000 0.5009 0.6911; 0.1664 0.7511 0.6887; 0.0000 0.6694 0.9256; 0.1668 0.9190 0.9275; 0.3332 0.9999 0.2019; 0.5000 0.2457 0.2024; 0.3327 0.1667 0.4451; 0.5000 0.4165 0.4446; 0.3332 0.0003 0.6867; 0.5000 0.2491 0.6858; 0.3352 0.1656 0.9274; 0.4999 0.4128 0.9257; 0.3410 0.4955 0.1912; 0.5001 0.7613 0.1899; 0.3339 0.6669 0.4535; 0.5000 0.9167 0.4455; 0.3339 0.4996 0.6913; 0.5000 0.7513 0.6923; 0.3317 0.6675 0.9292; 0.5000 0.9206 0.9268; 0.6669 0.0000 0.2019; 0.8343 0.2392 0.1950; 0.6673 0.1667 0.4451; 0.8333 0.4167 0.4534; 0.6668 0.0003 0.6867; 0.8333 0.2489 0.6895; 0.6649 0.1656 0.9274; 0.8337 0.4148 0.9291; 0.6587 0.4956 0.1911; 0.8399 0.7569 0.1962; 0.6662 0.6669 0.4535; 0.8333 0.9169 0.4452; 0.6661 0.4996 0.6913; 0.8337 0.7511 0.6887; 0.6683 0.6675 0.9291; 0.8332 0.9190 0.9275"}}, "run_times": ["one phase's search with PET-MAD, and its r²SCAN+rVV10 relaxations in our DFT code, 4 runs (96 atoms): 119 to 202 s each on 8 vCPUs (AMD EPYC).", "one phase's search with PET-MAD, and its r²SCAN+rVV10 relaxations in our DFT code, 2 runs (96 atoms): 137 to 154 s each on 4 vCPUs (AMD EPYC).", "one route's r²SCAN+rVV10 relaxations and elastic bands in our DFT code, with starts and steps from PET-MAD (96 atoms): 687 s on 8 vCPUs (AMD EPYC).", "r²SCAN+rVV10 single points in our DFT code, with a search for lower electronic states and Bader charges (96 atoms): 898 s on 8 vCPUs (AMD EPYC).", "the phases, bands and saddle relaxed again in r²SCAN, in our DFT code, with steps from PET-MAD (96 atoms): 456 s on 8 vCPUs (Intel Xeon).", "r²SCAN single points in our DFT code, with a search for lower electronic states (96 atoms): 1,093 s on 8 vCPUs (Intel Xeon).", "the phases, bands and saddle relaxed again in PBEsol, in our DFT code, with steps from PET-MAD (96 atoms): 348 s on 8 vCPUs (Intel Xeon).", "PBEsol single points in our DFT code, with a search for lower electronic states (96 atoms): 111 s on 8 vCPUs (AMD EPYC).", "the phases, bands and saddle relaxed again in LDA, in our DFT code, with steps from PET-MAD (96 atoms): 361 s on 8 vCPUs (Intel Xeon).", "LDA single points in our DFT code, with a search for lower electronic states (96 atoms): 293 s on 8 vCPUs (Intel Xeon).", "HSE06 single points in our DFT code, with a search for lower electronic states (96 atoms): 1,231 s on 16 vCPUs (AMD EPYC)."]}